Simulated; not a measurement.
{"material": "amorphous SiO₂/largely crystalline HfO₂ with an oxide layer of 50% Tb and 50% Tm", "family": "dipole layers between amorphous silica and largely crystalline hafnia", "design": {"dopant": "Tb", "codopant": "Tm", "share": 50}, "added_cations_1e14_per_cm2": {"Tb": 3.63, "Tm": 3.63}, "method": "Learned potentials made this structure. NEP89 quenched the two films, and PET-MAD relaxed them, and then, with every mass set to 25 u, melted the middle of the stack at 5000 K, held it at 3200 K for 4.5 ps, cooled it to 1400 K in 9 ps and then to 100 K, and relaxed it. r²SCAN in our DFT code at 500 eV (PAW, Γ point, dipole correction) then relaxed it for up to 12 steps, towards 0.12 eV/Å. Atoms tagged 0 stayed where the potentials put them, and those tagged 2 moved as one body. The undoped stacks' and crystalline oxides' values were calculated beforehand in our DFT code, with the same PAW files. A threshold shift is the vacuum step of a blank, which is the same stack with a layer of HfO₂, less this stack's. The learned potential is poor for open 4f shells, so it melted Y in place of Tb, and only the DFT relaxation tells the two apart. There Tb is trivalent, with its 4f electrons held in the core, so their levels are left out of the gap. The learned potential is poor for open 4f shells, so it melted Lu in place of Tm, and only the DFT relaxation tells the two apart. There Tm is trivalent, with its 4f electrons held in the core, so their levels are left out of the gap.", "check_against_measurements": "This method missed its check: for six elements, differences between mean shifts were 0.32 V off, where 0.25 was allowed and predicting no change gives 0.44. That supports a large change's direction, and not its size. The other quantities are unchecked. No measured shift was compared for Tb. No measured shift was compared for Tm.", "limits": "There is no silicon channel, gate metal or fixed charge, and the layer was put at the interface by hand. The potentials have no explicit long-range electrostatics. PET-MAD's energies favour large dipoles more than r²SCAN's do, so it probably exaggerates differences between layers. The slab's free faces can set its gap. The melt's height is fixed by an assumed volume for each oxide, which the added thickness mostly repeats.", "note": "This is one small glass. Its step scatters from glass to glass by 0.6 to 1.2 V, depending on the layer, so only the mean of many is a prediction. A state's shares are as our DFT code divides it among the atoms, and another division would give other shares.", "caution": "Some of these results are doubtful; see the notes after them.", "zero_of_the_shifts": "The blank only adds HfO₂ to HfO₂, which should shift nothing, yet its vacuum step lies 0.26 ± 0.05 V from that of the stack with no layer, for an unknown cause. So the zero of these shifts is unsure by about that much, and those from the blank were mostly more negative than the measured ones.", "threshold_shift_of_all_cells_V": {"mean": -0.295, "standard_error": 0.077, "cells": 128, "mean_from_the_stack_with_no_layer": -0.03}, "r2SCAN": {"vacuum_step_hafnia_less_silica_eV": -1.685, "slab_gap_eV": 4.218, "highest_filled_state_shares": {"Si": 0.01, "O": 0.95, "Hf": 0.04, "Tb": 0.01, "Tm": 0.0}, "lowest_empty_state_shares": {"Si": 0.0, "O": 0.39, "Hf": 0.61, "Tb": 0.0, "Tm": 0.0}, "threshold_shift_V": -0.337, "largest_force_left_eV_per_angstrom": 0.055, "dopants": {"Tb": {"effective_coordination_number": 6.13, "oxygen_bond_angstrom": 2.341, "share_of_its_oxygens_on_Si": 0.58, "share_of_its_oxygens_on_Hf": 0.46}, "Tm": {"effective_coordination_number": 5.19, "oxygen_bond_angstrom": 2.206, "share_of_its_oxygens_on_Si": 0.67, "share_of_its_oxygens_on_Hf": 0.48}}, "Si_O_Si_bridges": 38, "oxygens_on_one_Si": 20, "O_O_bonds": 0}, "structure_from_the_learned_potentials": {"cell_angstrom": [10.5, 10.5, 29.0], "elements": "Si O Si O Si O Si Si O O O Si O Si O O O Si O O O O Si O Si O O O O Si O O O O O O Si Si Si Si Si O O O O O Si O O O O O O O O O Si O O O Si Si O O O Si O Si O O Si Si O O Hf Hf O O Hf O Hf O O O O Hf Hf O Hf O Hf O O Hf O O O O O Hf O Hf O O O O Hf O O O O Hf O O Hf O O Hf Hf O O Hf O Hf Hf O Hf O O O Hf O O O Hf O O O O O O Hf Hf O O O Tb Tm O O O O Tb Tb O O O Tm O O O Tm Tb Tm", "tags": "01010000111111011111110110011001001011101000011110000010000101001101001012122112212112211222111221112121111122121111221112221212122122122212122211111111111111111111", "positions_angstrom": [[3.743, 9.258, 7.159], [6.754, 4.584, 9.24], [0.996, 9.025, 6.318], [1.941, 0.595, 12.361], [5.669, 6.847, 7.326], [3.729, 0.395, 7.373], [1.188, 6.043, 5.998], [9.689, 3.949, 5.767], [0.168, 9.422, 12.913], [3.545, 6.52, 11.971], [2.2, 4.399, 11.181], [10.019, 1.484, 9.635], [1.529, 9.016, 10.57], [3.069, 5.658, 10.666], [6.398, 7.084, 8.751], [1.788, 6.437, 14.058], [8.224, 1.567, 12.846], [7.621, 6.601, 12.626], [0.042, 4.719, 9.886], [0.859, 2.329, 9.983], [7.737, 5.157, 13.41], [6.049, 2.545, 10.529], [3.985, 4.706, 6.12], [10.492, 3.545, 12.24], [7.136, 1.314, 14.006], [5.349, 4.508, 5.194], [6.988, 3.467, 7.028], [8.692, 2.218, 10.198], [6.848, 10.23, 14.004], [10.188, 5.199, 8.433], [9.614, 4.097, 7.394], [10.493, 3.915, 15.125], [8.946, 6.193, 8.717], [3.477, 3.138, 6.358], [2.17, 6.703, 9.74], [4.702, 2.614, 8.44], [7.213, 1.49, 10.043], [0.946, 10.109, 11.622], [5.402, 3.679, 9.527], [4.295, 1.884, 7.056], [1.355, 3.152, 15.616], [2.595, 9.152, 6.01], [4.532, 5.652, 7.37], [8.241, 4.316, 5.062], [0.747, 9.041, 7.929], [4.348, 4.83, 10.036], [3.192, 7.022, 13.478], [8.909, 7.586, 12.764], [6.503, 7.387, 13.531], [8.18, 1.117, 6.024], [0.695, 7.567, 5.651], [9.844, 1.242, 8.033], [0.072, 10.287, 5.83], [0.232, 5.026, 5.181], [8.122, 1.888, 15.227], [2.716, 5.594, 5.595], [6.854, 4.629, 5.876], [5.634, 1.477, 6.243], [7.288, 1.22, 8.434], [10.153, 0.18, 10.694], [9.772, 1.103, 6.382], [0.79, 3.698, 10.887], [5.046, 8.304, 6.823], [3.22, 8.6, 8.552], [7.435, 6.4, 11.025], [7.445, 6.041, 9.44], [6.85, 6.189, 6.386], [1.8, 8.259, 9.179], [0.929, 5.877, 7.61], [10.278, 2.436, 5.583], [7.628, 2.496, 16.667], [7.044, 1.832, 6.938], [5.86, 2.321, 14.039], [3.025, 3.039, 21.926], [5.486, 1.403, 18.823], [1.776, 6.531, 23.512], [5.879, 4.785, 23.936], [9.578, 6.702, 18.258], [2.869, 10.01, 19.585], [0.63, 4.782, 23.938], [1.777, 3.033, 23.512], [4.62, 10.041, 18.376], [8.274, 3.032, 21.926], [7.833, 4.102, 16.535], [1.068, 1.578, 15.816], [9.688, 8.281, 22.408], [7.026, 3.033, 23.512], [3.889, 6.418, 18.104], [2.696, 3.099, 19.869], [0.632, 8.282, 23.932], [4.439, 8.285, 22.408], [5.553, 10.035, 22.122], [4.246, 4.794, 20.24], [5.237, 4.665, 18.422], [4.281, 6.545, 14.614], [0.631, 1.283, 23.935], [8.273, 6.536, 21.925], [6.557, 3.326, 19.108], [1.171, 6.559, 16.849], [5.415, 8.053, 18.403], [3.072, 4.786, 23.884], [8.299, 6.696, 19.759], [0.302, 6.53, 22.122], [4.142, 1.276, 20.31], [4.178, 8.198, 20.174], [1.674, 8.121, 19.459], [8.446, 10.027, 19.794], [9.415, 8.293, 20.384], [0.304, 3.033, 22.122], [3.023, 10.032, 21.924], [9.63, 9.795, 18.157], [9.689, 4.781, 22.409], [1.684, 4.803, 19.775], [6.555, 6.192, 18.677], [4.518, 2.381, 15.456], [1.814, 10.007, 17.87], [8.323, 1.287, 23.884], [1.775, 10.032, 23.509], [0.535, 8.39, 17.663], [1.728, 1.389, 19.589], [3.993, 2.916, 18.29], [9.689, 1.284, 22.408], [5.881, 1.283, 23.937], [7.025, 6.534, 23.511], [8.492, 2.964, 19.683], [3.073, 8.283, 23.882], [2.736, 6.473, 19.856], [3.073, 1.285, 23.877], [7.089, 8.56, 19.325], [8.32, 4.784, 23.88], [4.439, 4.784, 22.409], [8.963, 4.844, 20.311], [8.324, 8.284, 23.884], [8.273, 10.035, 21.926], [10.131, 5.123, 17.02], [5.552, 3.034, 22.123], [3.024, 6.534, 21.925], [5.882, 8.286, 23.935], [9.568, 1.287, 20.235], [0.3, 10.032, 22.122], [5.868, 7.938, 16.44], [4.441, 1.283, 22.406], [7.027, 10.034, 23.513], [5.552, 6.535, 22.121], [3.28, 8.657, 13.671], [3.956, 0.534, 15.224], [8.446, 9.832, 12.232], [2.972, 5.603, 16.065], [6.973, 0.904, 19.934], [9.08, 6.323, 15.616], [5.014, 4.544, 16.374], [0.58, 8.953, 15.685], [1.922, 10.366, 14.454], [6.83, 5.946, 15.473], [9.941, 3.522, 18.325], [6.057, 1.933, 16.801], [1.595, 4.026, 16.976], [10.42, 7.45, 14.35], [8.384, 1.705, 17.836], [2.812, 3.403, 14.89], [7.142, 0.07, 10.772], [9.046, 3.469, 13.588], [0.225, 1.243, 17.959], [5.266, 8.849, 14.602]]}, "structure_after_r2SCAN": {"cell_angstrom": [10.5, 10.5, 29.0], "elements": "Si O Si O Si O Si Si O O O Si O Si O O O Si O O O O Si O Si O O O O Si O O O O O O Si Si Si Si Si O O O O O Si O O O O O O O O O Si O O O Si Si O O O Si O Si O O Si Si O O Hf Hf O O Hf O Hf O O O O Hf Hf O Hf O Hf O O Hf O O O O O Hf O Hf O O O O Hf O O O O Hf O O Hf O O Hf Hf O O Hf O Hf Hf O Hf O O O Hf O O O Hf O O O O O O Hf Hf O O O Tb Tm O O O O Tb Tb O O O Tm O O O Tm Tb Tm", "tags": "01010000111111011111110110011001001011101000011110000010000101001101001012122112212112211222111221112121111122121111221112221212122122122212122211111111111111111111", "positions_angstrom": [[3.743, 9.258, 7.159], [6.763, 4.562, 9.214], [0.996, 9.025, 6.318], [1.915, 0.589, 12.303], [5.669, 6.847, 7.326], [3.729, 0.395, 7.373], [1.188, 6.043, 5.998], [9.689, 3.949, 5.767], [0.167, 9.367, 12.84], [3.626, 6.518, 11.866], [2.215, 4.404, 11.159], [10.021, 1.487, 9.625], [1.521, 8.987, 10.546], [3.084, 5.645, 10.6], [6.398, 7.084, 8.751], [1.9, 6.352, 13.957], [8.285, 1.51, 12.713], [7.629, 6.57, 12.547], [0.045, 4.716, 9.884], [0.871, 2.325, 9.958], [7.651, 5.131, 13.325], [6.062, 2.536, 10.532], [3.985, 4.706, 6.12], [10.516, 3.514, 12.216], [7.184, 1.268, 13.851], [5.349, 4.508, 5.194], [6.988, 3.467, 7.028], [8.696, 2.225, 10.182], [6.887, 10.195, 13.887], [10.188, 5.199, 8.433], [9.614, 4.097, 7.394], [10.527, 3.871, 15.0], [8.946, 6.193, 8.717], [3.477, 3.138, 6.358], [2.163, 6.685, 9.7], [4.702, 2.614, 8.44], [7.223, 1.482, 10.038], [0.928, 10.094, 11.567], [5.417, 3.659, 9.52], [4.295, 1.884, 7.056], [1.378, 3.078, 15.466], [2.595, 9.152, 6.01], [4.532, 5.652, 7.37], [8.241, 4.316, 5.062], [0.747, 9.041, 7.929], [4.353, 4.806, 9.988], [3.275, 6.993, 13.368], [8.994, 7.439, 12.638], [6.582, 7.468, 13.417], [8.18, 1.117, 6.024], [0.695, 7.567, 5.651], [9.844, 1.242, 8.033], [0.072, 10.287, 5.83], [0.232, 5.026, 5.181], [8.162, 1.804, 15.089], [2.716, 5.594, 5.595], [6.854, 4.629, 5.876], [5.634, 1.477, 6.243], [7.288, 1.22, 8.434], [10.142, 0.16, 10.644], [9.772, 1.103, 6.382], [0.812, 3.689, 10.865], [5.046, 8.304, 6.823], [3.22, 8.6, 8.552], [7.393, 6.394, 10.968], [7.441, 6.02, 9.4], [6.85, 6.189, 6.386], [1.796, 8.245, 9.156], [0.929, 5.877, 7.61], [10.278, 2.436, 5.583], [7.613, 2.41, 16.504], [7.044, 1.832, 6.938], [5.922, 2.29, 13.867], [2.96, 2.923, 21.703], [5.444, 1.284, 18.606], [1.711, 6.415, 23.29], [5.814, 4.669, 23.713], [9.562, 6.592, 18.078], [2.84, 9.906, 19.367], [0.564, 4.666, 23.716], [1.711, 2.917, 23.29], [4.588, 9.926, 18.171], [8.209, 2.916, 21.704], [7.818, 4.009, 16.361], [1.061, 1.512, 15.652], [9.623, 8.165, 22.185], [6.961, 2.918, 23.29], [3.889, 6.317, 17.893], [2.662, 2.994, 19.63], [0.566, 8.166, 23.71], [4.373, 8.169, 22.185], [5.488, 9.919, 21.9], [4.205, 4.682, 20.019], [5.22, 4.549, 18.215], [4.376, 6.542, 14.499], [0.566, 1.168, 23.712], [8.208, 6.42, 21.703], [6.522, 3.212, 18.912], [1.191, 6.456, 16.7], [5.391, 7.941, 18.227], [3.007, 4.671, 23.662], [8.264, 6.585, 19.547], [0.237, 6.414, 21.9], [4.1, 1.178, 20.09], [4.141, 8.081, 19.976], [1.648, 8.028, 19.278], [8.395, 9.909, 19.585], [9.382, 8.178, 20.165], [0.239, 2.918, 21.899], [2.957, 9.917, 21.702], [9.581, 9.679, 17.955], [9.624, 4.665, 22.186], [1.651, 4.706, 19.562], [6.557, 6.074, 18.397], [4.541, 2.328, 15.248], [1.797, 9.89, 17.655], [8.258, 1.171, 23.661], [1.71, 9.916, 23.287], [0.495, 8.278, 17.494], [1.698, 1.281, 19.372], [3.976, 2.806, 18.062], [9.624, 1.168, 22.186], [5.815, 1.167, 23.715], [6.959, 6.418, 23.288], [8.45, 2.848, 19.484], [3.008, 8.168, 23.66], [2.702, 6.367, 19.632], [3.008, 1.169, 23.655], [7.045, 8.421, 19.177], [8.255, 4.669, 23.658], [4.373, 4.669, 22.186], [8.916, 4.732, 20.099], [8.259, 8.168, 23.662], [8.208, 9.919, 21.704], [10.164, 5.014, 16.876], [5.487, 2.918, 21.901], [2.958, 6.418, 21.703], [5.816, 8.17, 23.712], [9.524, 1.163, 20.024], [0.235, 9.916, 21.9], [5.906, 7.938, 16.3], [4.376, 1.168, 22.184], [6.962, 9.918, 23.291], [5.487, 6.42, 21.898], [3.292, 8.619, 13.555], [4.01, 0.467, 15.055], [8.43, 9.708, 12.148], [2.99, 5.512, 15.865], [6.917, 0.775, 19.718], [9.108, 6.22, 15.463], [5.01, 4.444, 16.171], [0.541, 8.85, 15.54], [1.905, 10.293, 14.362], [6.814, 5.926, 15.373], [9.914, 3.406, 18.134], [6.048, 1.839, 16.6], [1.631, 3.912, 16.846], [10.477, 7.316, 14.208], [8.346, 1.596, 17.671], [2.816, 3.344, 14.718], [7.138, 0.038, 10.717], [9.005, 3.453, 13.512], [0.176, 1.132, 17.756], [5.272, 8.877, 14.491]]}, "notes_on_the_results": {"known_limit": "Where our DFT code holds a lanthanide's 4f shell in the core, it uses pslibrary's PAW files with an added f projector. That projector was set by agreement with VASP, so a repeat in VASP isn't wholly independent. "}, "run_times": ["melt and quench of 2 cells with the learned potential PET-MAD, 64 runs (164 atoms): 1,967 to 5,433 s each on 4 vCPUs (AMD EPYC, Intel Xeon).", "r²SCAN relaxation in our DFT code, 128 runs (164 atoms): 155 to 978 s each on 16 vCPUs (AMD EPYC, Intel Xeon).", "HSE06 single point in our DFT code, 4 runs (164 atoms): 608 to 1,750 s each on 16 vCPUs (AMD EPYC, Intel Xeon)."]}